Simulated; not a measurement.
{"formula": "SrAuAl4Ge2", "space_group": "R-3m", "property": "plasma frequency and Fermi velocity", "method": {"name": "r²SCAN", "program": "The DFT code and BoltzTraP2 26.3.1", "known_error": "In our tests on 28 metals, its plasma frequencies missed the measured ones by 13% in the median and were mostly too high, most of all in the magnets Fe and FeSn, at 1.7 and 2.6 times the measured."}, "notes": ["BoltzTraP2 interpolated the bands from 438 irreducible k-points. The sums over the Fermi surface are at 300 K, without spin–orbit coupling. The plasma frequency is Drude's, unscreened. All electrons are taken to have one mean free path λ, which isn't calculated. Correlations that make electrons heavier are left out."], "values": {"plasma_frequency_eV": 3.34, "rms_fermi_velocity_1e5_m_per_s": 7.5, "resistivity_times_mean_free_path_1e-16_ohm_m2": 34.7, "lowest_plasma_frequency_eV": 2.65, "highest_plasma_frequency_eV": 3.64, "resistivity_times_mean_free_path_along_best_axis_1e-16_ohm_m2": 28.8, "resistivity_times_mean_free_path_along_worst_axis_1e-16_ohm_m2": 58.9}, "structure": {"cell": {"a": 4.213, "c": 33.104}, "sites": [["Sr", "3a", 0, 0, 0], ["Au", "3b", 0, 0, 0.5], ["Al", "6c", 0, 0, 0.1934], ["Al", "6c", 0, 0, 0.4209], ["Ge", "6c", 0, 0, 0.2714]], "relaxed_in": "r²SCAN", "starting_structure": "a calculated one, made by putting other elements into a structure from the Materials Project or the Crystallography Open Database and relaxing it with the learned potential PET-OMat"}, "ground_state": {"method": "r²SCAN", "program": "dft", "energy_above_hull_meV_per_atom": 0, "magnetic_order": "none"}, "notes_on_the_results": {"notes": ["The plasma frequency is 3.64 eV in the ab plane and 2.65 along c, with a root mean square of 3.34. On their own k-mesh, these sums have 0.16 states per eV and atom at the Fermi level.", "The resistivity times λ is 28.8 × 10⁻¹⁶ Ω m² in the ab plane and 58.9 along c, with a harmonic mean of 34.7."]}, "run_times": {"this_property": ["r²SCAN single point with band energies (8 atoms, 338 k-points, bands at 66 k-points): 13 s on 4 vCPUs (AMD EPYC).", "r²SCAN single point with band energies, 4 runs (8 atoms, 338 k-points): from 11 s (bands at 130 k-points) to 13 s (bands at 320 k-points) on 16 vCPUs (AMD EPYC), summing to 48 s.", "BoltzTraP2, band interpolation and Boltzmann transport, 3 runs (8 atoms, 4 bands): from 7 s (66 irreducible k-points) to 9 s (438 irreducible k-points) on 4 vCPUs (AMD EPYC), summing to 23 s.", "Together these used 15 vCPU-minutes."]}}